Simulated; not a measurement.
{"formula": "Na2SeO3", "space_group": "P2_1/c", "property": "a calculation that gave no result", "of": {"calculation": "a search for hops corrected in HSE06", "settings": {"ion": "Na", "by": "interstitial", "directions": 1}}, "method": {"name": "a search for hops corrected in HSE06, for the crystal as relaxed in r²SCAN", "program": "dft"}, "notes": ["The remaining notes are on the crystal's structure and ground state.", "The gap in r²SCAN is typically 20 to 30% too narrow, by our tests."], "structure": {"cell": {"a": 4.865, "b": 9.942, "c": 6.816, "beta": 91.17}, "sites": [["Na", "4e", 0.2395, 0.087, 0.1497], ["Na", "4e", 0.2576, 0.7468, 0.0884], ["Se", "4e", 0.2761, 0.0836, 0.6872], ["O", "4e", 0.2181, 0.21, 0.8526], ["O", "4e", 0.2531, 0.558, 0.3302], ["O", "4e", 0.3779, 0.5995, 0.837]], "relaxed_in": "r²SCAN", "starting_structure": "a measured one from the Crystallography Open Database"}, "ground_state": {"method": "r²SCAN", "program": "dft", "energy_above_hull_meV_per_atom": 0, "magnetic_order": "none"}, "notes_on_the_results": {"notes": ["No barrier is given for interstitial Na, since one candidate hop's saddle wasn't reached or wasn't sought, and the learned potential's rough energy halfway along it, 0.17 eV in this supercell, leaves open that this hop gives a lower path, once 0.05 eV is allowed for that energy's error. The search ran in the learned potential PET-MAD, in a supercell of 48 atoms that repeats every 8.3 Å, with the crystal's lattice held. The interstitial is made by adding Na⁺, against a uniform background charge. The lattice is r²SCAN's, and HSE06's own could give another barrier. r²SCAN by the DFT code ran first, and put the saddle that seems to limit the path at 0.34 eV above one form of the interstitial, which needn't be the lowest in r²SCAN, with no correction for the cell's size. That isn't HSE06's value. As the potential relaxes it, without DFT, the interstitial can rest in several forms. Form A is at (0.02, 0.08, 0.42), with 4 O at 2.18 to 2.43 Å, 2 Se at 2.56 to 2.59 Å and 2 Na at 2.59 Å. Form B, which is 0.12 eV higher, is at (0.43, 0.15, 0.32), with 4 O at 2.17 to 2.43 Å, 1 more O at 2.58 Å, 3 Se at 2.78 to 2.96 Å and 2 Na at 2.49 Å. Form C, which is 0.12 eV higher, is a pair of Na atoms 2.49 Å apart that share one Na1 site. Form D, which is 0.23 eV higher, is at (0.07, 0.74, 0.39), with 4 O at 2.11 to 2.24 Å, 1 Se at 2.65 Å and 3 Na at 2.34 to 2.64 Å. In HSE06, with the potential's correction for the cell's size, form A is the lowest, and form C is 0.11 eV higher, form B is 0.11 eV higher and form D is 0.21 eV higher. Energies are counted from the interstitial's lowest form, and the potential's values, with the same correction for the cell's size, are in brackets. Those values, all of the potential's other figures below and the lengths of the hops come from structures that the potential relaxed and DFT didn't. The interstitial's hops calculated in HSE06 are one from form B to form D, in which 2 atoms move together, by 1.90 and 1.59 Å, with its saddle at 0.21 eV (0.23); one from form B to form C, in which 3 atoms move together, by 2.59, 1.61 and 1.53 Å, at 0.21 eV (0.30); one from form A to form C, in which 2 atoms move together, by 2.17 and 1.01 Å, at 0.25 eV (0.27); one from form A to form A, of 2.02 Å, at 0.36 eV (0.36). The potential's own energies, on structures that it relaxed and DFT didn't, give 0.36 eV. Taken as they stand, DFT's give a path along c at 0.36 eV, which includes +0.01 eV for the cell's size, from structures that the potential relaxed and DFT didn't. That figure is at best an upper limit, and doesn't count as a value. The path also needs 2 other kinds of hop, with lower saddles, which only the potential calculated. In the supercell the potential has 0.35 eV for the saddle that limits its own easiest path, and on the same structures, with no atom moved, a second potential, PET-OMat, has 0.37 eV."]}, "run_times": {"this_calculation": ["HSE06 single point, 21 runs: from 13 s (24 atoms, 12 k-points) to 29 s (49 atoms, 1 k-point, charged cell) on 16 vCPUs (AMD EPYC), summing to 8.1 min.", "r²SCAN single point, 17 runs: from 9 s (24 atoms, 12 k-points) to 16 s (49 atoms, 1 k-point, charged cell) on 4 vCPUs (AMD EPYC), summing to 3.4 min.", "The learned potential PET-MAD, relaxations and nudged elastic bands for an interstitial's hops, then single points of the smaller cell in PET-OMat (49 atoms, at least 30 paths, minima and saddles relaxed again with 289 atoms): 30 min on 16 vCPUs (Intel Xeon).", "The learned potential PET-MAD, finite-difference Hessian to precondition DFT's steps, 8 runs (49 atoms): 27 to 38 s each on 4 vCPUs, summing to 4.6 min.", "Together these used 11 vCPU-hours."]}}